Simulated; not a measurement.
{"title": "Selective deposition: a molecule's loss from a full layer of Hacac [acetylacetone (enol)] on amorphous TiO₂ with 4.1 OH per nm², by H₂O [water]", "notation": "A star marks what is bound to the surface. Where an atom or a bond is called the face's, it may be the layer's.", "scope": "Only a few sorts of loss were searched, and “the by-product” is whatever leaves the layer. No other isomer of what leaves was searched.", "series": [{"series": "Selective deposition: a molecule's loss from a layer of Hacac [acetylacetone (enol)] on each surface, by H₂O [water]", "what_changes": "the surface"}, {"series": "Selective deposition: a molecule's loss from a layer of each inhibitor on amorphous TiO₂ with 4.1 OH per nm², by H₂O [water]", "what_changes": "the inhibitor"}, {"series": "Selective deposition: a molecule's loss from a layer of Hacac [acetylacetone (enol)] on amorphous TiO₂ with 4.1 OH per nm², by each co-reactant", "what_changes": "the co-reactant"}], "method": {"slab": "The slab is a free film of fixed area, which a learned potential quenched from the melt and r²SCAN+rVV10 relaxed. Its lower part is held, and its back is bare. r²SCAN+rVV10 chose the places of three split water molecules on top, and found none of the potential's annealed forms lower. It carries a layer of C₅H₇O₂ from Hacac, held by O–Ti bonds, in place of some of the face's OH (Hacac + OH* → C₅H₇O₂* + H₂O), with 3 in the cell, or 2.0 per nm². Learned potentials proposed that packing, and it's full by our own criterion. For each sort of loss up to three molecules were tried, from the half that the potential finds better held (or the nearest pairs, for a disulfide), and the easiest is given. A weaker one may go sooner, and the last ones later. For this record DFT relaxed all but the 47 held atoms of the slab's 153 (Ti₃₆C₁₅H₂₄O₇₈), in a periodic cell of 13.00 by 13.00 Å at 120° (1.46 nm²) that is 30 Å high.", "dft": "Plane-wave PAW DFT, with a cutoff of 540 eV (around which the plane waves fade out), the Γ point alone, Gaussian smearing of 0.01 eV and a dipole correction. Each gas is one molecule in a box, at the same cutoff. Structures were converged on r²SCAN+rVV10's own forces, to 0.03 eV/Å unless a doubt says otherwise, by our optimiser, in which a learned potential only chooses the next point. Each energy is then a single point with a search for lower electronic states, magnetic ones included. The values in HSE06-D3(BJ), optB88-vdW, rev-vdW-DF2 and ωB97M-V are such single points on r²SCAN+rVV10's structures, and not those methods' own minima or saddles.", "search_for_poses": "The bound state is the lowest unreacted one that the searches for reactions met, so only places near the reacting sites were tried.", "search_for_reactions": "The sorts of reaction were chosen by rule, from the molecule's groups and the face's sites. Each was searched with the potential PET-MAD (PET-MAD-S 1.6, learned from r²SCAN without spin), with D3(BJ) added, from many docked starts at a few sites of each kind, by climbing from half-made bonds and by driving them. DFT followed the likeliest paths of the likeliest sorts, going by their tops and by how firmly their products are held. A product is its own path's, and a lower one may lie at another site. A saddle has a negative curvature in DFT, and was followed down on both sides. No barrier was searched for between the gas, the bound state and a path's own start. A lower path, or another reaction altogether, may exist.", "warnings": "The optimiser's points go through the program's interface for dynamics, which can warn of a trajectory's energy whenever the search jumps to an unrelated structure. A real change of electronic state at a given structure shows against its single point, and is then listed as a doubt.", "states": "All of these are r²SCAN+rVV10's, unless a key names another method. An atom's number is its place in the cell, and a bonded neighbour is any atom within about 1.3 times the sum of the covalent radii, which at a saddle can be a mere contact. Energies count from the surface before the step, with any arriving gas far away. An imaginary wavenumber is from DFT's curvature along a direction that the optimiser's model gave, so its size is a lower limit. A slab's gap and edges are those of the whole thin slab at its k-points, surface states and underside included, so they aren't the material's own. Where a molecule has no bound empty level, its LUMO is a state of its box. The dipole is the whole cell's, and is positive where its positive end is on top. Lists of vibrations hold the other atoms still, and so can give a smaller imaginary one. Positions are those of the molecule and the atoms that hold it, with the vacuum along +z."}, "known_errors": ["This method's transition states missed our check against measurements: r²SCAN+rVV10 put 18 of 19, mostly of small molecules on silicon and metals, lower against the gas than experiments do, and was off by 0.38 eV on average (76% of their mean size, or 3.7 decades in a rate at 250 °C), and rev-vdW-DF2 by 0.30 eV (59%). A second check judged r²SCAN+rVV10's mean errors by pass marks that we fixed beforehand. Its measurements are mostly of small molecules, and its desorptions mostly of weakly bound ones, near 200 K. The 55 free-energy barriers to desorption from metals were 22% off, mostly too high, which passes, but is no better than guessing one value for all (rev-vdW-DF2 was 30% off, mostly too low, and misses). Without Au and Ag r²SCAN+rVV10's error is 32%, which would miss. The 31 on bare oxides and graphite were 18% off, which passes (rev-vdW-DF2 was 29% off, and misses). The 20 prefactors of desorption were 1.5 decades off, mostly too high, which only just passes, but is no better than guessing one value for all. The 16 free-energy barriers to a first reaction on metals were 26% off, mostly too low, which misses (rev-vdW-DF2 was 26% off, mostly too low, and misses). The 14 free-energy barriers to a layer's decomposition on metals were 51% off, mostly too high, which misses, and is no better than guessing one value for all (rev-vdW-DF2 was 50% off, and misses). The worst was four times too high, in a perfect layer that left its fragments no free site, and 3 more layers gave no value. The 10 chances that a precursor reacts at a collision were 4.2 decades off, too high in 8, which misses, and is no better than guessing one value for all (rev-vdW-DF2 was 4.0 decades off, too high in 8, and misses). About half of those references are our estimates from the dose that saturates a face, whereas the calculation is for its best site. The 12 chances that H₂ or CH₄ reacts at a collision with a metal were 1.6 decades off, too high in 12, which passes (rev-vdW-DF2 was 1.0 decades off, too high in 10, and passes). The 43 full layers' densities were 27% off, which misses. On metals the outcome was right for 42 of 43 molecules that react on heating, and 18 of 27 that leave whole, which misses. Another 5 of its slowest cases hadn't ended. No rate was checked for a precursor of Mo, Ru or Hf, on a native oxide, or for any precursor on a layer.", "Outside the rates, energies are electronic ones, extrapolated to no smearing, with no zero-point, thermal or entropy terms and no spin–orbit coupling. They hold for this slab and coverage, and the slab's size wasn't varied for this case.", "The layer is one small, perfect patch, and its neighbours' rearranging adds noise to every energy. A molecule beside a gap, a step or an earlier loss may go much sooner. One that has made further bonds to the face or to its neighbours, which this layer leaves out, may go much later.", "These are calculated steps on ideal slabs, and no forecast of whether or where a film grows, even where the methods agree. A rule that we built on such steps called 22 of 50 published cases of selective deposition rightly (44%), where always saying “no selectivity” gets 25."], "doubts": ["Some of these results are doubtful; see the notes after them."], "binding": {"value": {"quantity": "adsorption energy, which is negative where it binds. With its sign turned it's the barrier to desorption, if none lies in the way of adsorption", "eV": {"r²SCAN+rVV10": -0.69, "HSE06-D3(BJ)": -0.65, "optB88-vdW": -0.71, "rev-vdW-DF2": -0.64, "ωB97M-V": -0.62}, "agreement": "The slab's 5 methods with dispersion agree on the sign, and span 0.09 eV, or 13% of r²SCAN+rVV10's value."}, "held_by": "1 hydrogen bond between its O and the face's H and 1 hydrogen bond between its H and the face's O", "shortest_distances_Å": {"its O to the face's H": 1.68, "its H to the face's O": 1.81}, "states": {"the surface alone": {"bonded_neighbours_Å": {"O24": "Ti13 1.78, Ti67 1.87", "H109": "O81 0.97"}, "bader_charges_e": {"O24": -1.11, "H109": 0.61}, "gap_eV": {"r²SCAN+rVV10": 2.65, "HSE06-D3(BJ)": 3.59}, "band_edges_from_the_vacuum_eV": {"r²SCAN+rVV10": {"highest_filled": -5.47, "lowest_empty": -2.82}, "HSE06-D3(BJ)": {"highest_filled": -5.94, "lowest_empty": -2.35}}, "dipole_e_Å": 1.78}, "the free molecule": {"bonded_neighbours_Å": {"O154": "H155 0.96, H156 0.96", "H155": "O154 0.96"}, "bader_charges_e": {"O154": -1.13, "H155": 0.57}, "homo_lumo_gap_eV": {"r²SCAN+rVV10": 7.22, "HSE06-D3(BJ)": 7.97}}, "the bound molecule": {"bonded_neighbours_Å": {"O24": "Ti13 1.79, Ti67 1.91", "H109": "O81 1.00", "O154": "H156 0.96, H155 0.98", "H155": "O154 0.98"}, "bader_charges_e": {"O24": -1.14, "H109": 0.65, "O154": -1.19, "H155": 0.63, "sum over the atoms from the gas": 0.02}, "gap_eV": {"r²SCAN+rVV10": 2.59, "HSE06-D3(BJ)": 3.53}, "dipole_e_Å": 1.72}}, "vibrations": {"method": "r²SCAN+rVV10, harmonic, with imaginary wavenumbers written as negative", "moving_atoms": "H3O2", "zero_point_energy_less_the_reactants_eV": 0.1, "wavenumbers_per_cm": [3816, 3435, 2975, 1667, 979, 945, 666, 640, 430, 397, 345, 289, 177, 155, 56]}, "positions_Å": "Ti13 7.30 8.35 13.95; O24 6.71 7.94 15.59; Ti67 5.06 7.13 16.09; O81 5.11 11.04 15.70; H109 5.82 10.73 16.34; O154 7.15 10.15 17.17; H155 7.11 9.25 16.78; H156 7.91 10.55 16.74"}, "reactions": [{"sort": "the group's replacement by the co-reactant", "equation": "C₅H₇O₂* + H₂O → Hacac + OH*", "reacting_bonds": {"where_the_path's_search_began": "at a Ti atom bonded to six O, for the second molecule that was tried", "bonds_to_form": ["H155–O128", "O154–Ti100"], "bonds_to_break": ["O154–H155"], "bonds_free_to_break_or_stay": ["O128–Ti100", "O132–Ti100"]}, "outcome": "One saddle was found on the path.", "values": [{"quantity": "barrier, from the bound molecule to the highest saddle", "eV": {"HSE06-D3(BJ)": 0.7, "rev-vdW-DF2": 0.7, "ωB97M-V": 0.67}}, {"quantity": "energy of the highest saddle, from the reactants apart", "eV": {"optB88-vdW": -0.02, "rev-vdW-DF2": 0.06, "ωB97M-V": 0.06}}, {"quantity": "reaction energy with all the products on the surface, from the reactants apart", "eV": {"HSE06-D3(BJ)": -0.03, "optB88-vdW": -0.09, "ωB97M-V": -0.03}}, {"quantity": "reaction energy with the by-product in the gas, from the reactants apart", "eV": {"HSE06-D3(BJ)": 0.85, "optB88-vdW": 0.88, "rev-vdW-DF2": 0.66, "ωB97M-V": 0.9}}, {"quantity": "desorption energy of the by-product, which includes the surface's relaxation afterwards, with no barrier searched for", "eV": {"r²SCAN+rVV10": 0.87, "HSE06-D3(BJ)": 0.88, "optB88-vdW": 0.97, "rev-vdW-DF2": 0.67, "ωB97M-V": 0.92}, "agreement": "The slab's 5 methods with dispersion agree on the sign, and span 0.30 eV, or 34% of r²SCAN+rVV10's value."}], "states": [{"state": "the path's start", "is": "a minimum", "energy_eV": -0.35, "lengths_Å": {"H155–O128": 1.64, "O154–Ti100": 2.22, "O154–H155": 1.0, "O128–Ti100": 3.84, "O132–Ti100": 1.87}}, {"state": "the saddle", "is": "a saddle", "lengths_Å": {"H155–O128": 1.0, "O154–Ti100": 1.93, "O154–H155": 1.77, "O128–Ti100": 3.78, "O132–Ti100": 2.01}, "angles_deg": {"O154–H155–O128": 152, "Ti100–O128–H155": 13, "H155–O154–Ti100": 99, "O128–Ti100–O154": 43, "O132–Ti100–O154": 84}, "imaginary_wavenumber_per_cm": 41, "bonded_neighbours_Å": {"Ti100": "O71 1.90, O89 1.90, O11 1.93, O154 1.93, O132 2.01, O50 2.09", "O128": "H155 1.00, C127 1.31", "O132": "C130 1.26, Ti100 2.01", "O154": "H156 0.96, Ti100 1.93", "H155": "O128 1.00"}, "bader_charges_e": {"Ti100": 2.4, "O128": -1.21, "O132": -1.25, "O154": -1.16, "H155": 0.67}, "gap_eV": {"r²SCAN+rVV10": 2.69, "HSE06-D3(BJ)": 3.62}, "dipole_e_Å": 1.79}, {"state": "the path's end", "is": "a minimum", "lengths_Å": {"H155–O128": 1.0, "O154–Ti100": 1.87, "O154–H155": 2.74, "O128–Ti100": 4.1, "O132–Ti100": 2.1}, "bonded_neighbours_Å": {"Ti100": "O154 1.87, O89 1.90, O71 1.92, O11 1.95, O50 2.07, O132 2.10", "O128": "H155 1.00, C127 1.31", "O132": "C130 1.27, Ti100 2.10", "O154": "H156 0.96, Ti100 1.87", "H155": "O128 1.00"}, "bader_charges_e": {"Ti100": 2.4, "O128": -1.19, "O132": -1.24, "O154": -1.12, "H155": 0.65}, "gap_eV": {"r²SCAN+rVV10": 2.72, "HSE06-D3(BJ)": 3.65}, "dipole_e_Å": 1.78}, {"state": "the surface after the step", "is": "a minimum", "lengths_Å": {"O154–Ti100": 1.83}, "bonded_neighbours_Å": {"Ti100": "O11 1.78, O154 1.83, O71 1.88, O89 1.90, O50 2.16", "O154": "H156 0.96, Ti100 1.83"}, "bader_charges_e": {"Ti100": 2.33, "O154": -1.14}, "gap_eV": {"r²SCAN+rVV10": 2.61, "HSE06-D3(BJ)": 3.55}, "band_edges_from_the_vacuum_eV": {"r²SCAN+rVV10": {"highest_filled": -5.78, "lowest_empty": -3.16}, "HSE06-D3(BJ)": {"highest_filled": -6.26, "lowest_empty": -2.72}}, "dipole_e_Å": 1.49}, {"state": "the leaving gas", "is": "a molecule of C₅H₈O₂", "lengths_Å": {"H155–O128": 1.03}, "bonded_neighbours_Å": {"O128": "H155 1.03, C127 1.31", "O132": "C130 1.25", "H155": "O128 1.03"}, "bader_charges_e": {"O128": -1.2, "O132": -1.2, "H155": 0.64}, "homo_lumo_gap_eV": {"r²SCAN+rVV10": 4.08, "HSE06-D3(BJ)": 4.96}}], "vibrations_at_its_top": {"method": "r²SCAN+rVV10, harmonic, with imaginary wavenumbers written as negative", "moving_atoms": "C5H9O3", "zero_point_energy_less_the_reactants_eV": 0.08, "wavenumbers_per_cm": [3802, 3192, 3146, 3134, 3095, 3089, 3054, 3025, 3018, 1622, 1553, 1487, 1467, 1456, 1446, 1429, 1387, 1366, 1330, 1224, 1143, 1050, 1042, 1025, 1023, 969, 958, 896, 809, 721, 662, 630, 555, 533, 512, 477, 442, 377, 252, 224, 191, 178, 164, 157, 143, 112, 108, 84, 65, 57, -15]}, "positions_Å": {"the saddle": "O11 -1.15 9.06 13.89; O50 0.55 6.92 13.95; O71 -1.73 6.92 15.56; O89 1.37 9.06 15.30; Ti100 -0.31 8.17 15.38; C126 0.53 11.42 20.08; C127 -0.04 10.70 18.90; O128 0.29 9.44 18.90; C129 -0.84 11.37 17.99; C130 -1.42 10.78 16.85; C131 -2.41 11.54 16.03; O132 -1.12 9.60 16.53; H133 1.59 11.61 19.89; H134 0.45 10.80 20.97; H135 0.04 12.38 20.24; H136 -1.05 12.41 18.20; H137 -2.83 12.39 16.56; H138 -1.90 11.91 15.13; H139 -3.19 10.86 15.69; O154 0.29 7.45 17.07; H155 0.11 8.90 18.07; H156 -0.38 6.83 17.39", "the surface after the step": "O11 -1.17 9.14 13.94; O50 0.49 6.88 13.85; O71 -1.61 6.89 15.56; O89 1.46 8.80 15.35; Ti100 -0.37 8.27 15.27; O154 -0.78 9.18 16.80; H156 -1.69 9.19 17.11"}}], "rates": {"about": "Rates are by transition-state theory, from each named method's energies on r²SCAN+rVV10's structures, with a value for each temperature. The spread is the range of the methods' logarithms. rev-vdW-DF2 and optB88-vdW are close kin, so their agreement shows little. Gases are ideal, with their translation, rigid rotation, symmetry number and spin. Calculated vibrations are r²SCAN+rVV10's harmonic ones, of the whole molecule and of the surface's light atoms that it engages. A small imaginary one counts as real, and any under 50 cm⁻¹ is raised to that. Every site is taken to cover 0.2 nm², to match the calculated one, to ignore its neighbours and to trap each molecule that strikes it while it's empty. Desorption follows from that by detailed balance. “At once” marks a constant over kT/h, about 10¹³ s⁻¹, where this theory fails and no spread is given. A reaction's rate is how fast an unreacted site is converted for good, if that were its only reaction. A layer's group that leaves as a molecule counts as lost only once it's in the gas. The rate includes the wait for a molecule, so it can't exceed the collisions, and methods that all reach that limit may still differ on the barrier. Tunnelling, other conformers and a weakly bound molecule's free gliding are left out, so the spread isn't the whole error. These are single steps on an ideal face, and not rates of growth.", "celsius": [150, 250, 350, 450], "gas_pressure_Pa": 10, "log10_collisions_with_a_site_per_second": [4.8, 4.7, 4.7, 4.7], "the_whole_molecule": {"vibrations": "calculated", "entropy_of_adsorption_J_per_mol_K_at_250_C_and_1_bar": -140, "desorption": {"log10_prefactor_per_second_at_250_C": 15.8, "arrhenius_activation_energy_eV_at_250_C": {"r²SCAN+rVV10": 0.59, "rev-vdW-DF2": 0.55, "optB88-vdW": 0.61, "HSE06-D3(BJ)": 0.56, "ωB97M-V": 0.52}, "log10_rate_constant_per_second": {"r²SCAN+rVV10": [8.8, 10.2, 11.1, 11.7], "rev-vdW-DF2": [9.3, 10.6, 11.4, 12.0], "optB88-vdW": [8.6, 10.0, 10.9, 11.6], "HSE06-D3(BJ)": [9.2, 10.5, 11.3, 11.9], "ωB97M-V": [9.6, 10.8, 11.6, 12.2], "spread": [1.0, 0.8, 0.7, 0.6]}}, "log10_share_of_sites_taken_if_it_did_not_react": {"r²SCAN+rVV10": [-4.0, -5.4, -6.4, -7.0], "rev-vdW-DF2": [-4.5, -5.8, -6.7, -7.3], "optB88-vdW": [-3.8, -5.2, -6.2, -6.9], "HSE06-D3(BJ)": [-4.4, -5.7, -6.6, -7.3], "ωB97M-V": [-4.8, -6.1, -6.9, -7.5], "spread": [1.0, 0.9, 0.7, 0.6]}}, "reactions": [{"equation": "C₅H₇O₂* + H₂O → Hacac + OH*", "vibrations": "calculated", "over_its_transition_state_from_the_bound_molecule": {"log10_prefactor_per_second_at_250_C": 12.1, "arrhenius_activation_energy_eV_at_250_C": {"r²SCAN+rVV10": 0.68, "optB88-vdW": 0.68, "ωB97M-V": 0.66}, "log10_rate_constant_per_second": {"rev-vdW-DF2": [3.9, 5.4, 6.5], "optB88-vdW": [7.4], "HSE06-D3(BJ)": [3.9, 6.5], "ωB97M-V": [4.2, 5.7, 6.7, 7.5]}}, "log10_reverse_rate_constant_per_second": {"rev-vdW-DF2": [11.7], "optB88-vdW": [11.6], "HSE06-D3(BJ)": [11.6, 11.7], "ωB97M-V": [11.5, 11.7]}, "desorption_of_its_by_product": {"log10_prefactor_per_second_at_250_C": 18.4, "arrhenius_activation_energy_eV_at_250_C": {"r²SCAN+rVV10": 0.73, "optB88-vdW": 0.83, "HSE06-D3(BJ)": 0.74, "ωB97M-V": 0.78}, "log10_rate_constant_per_second": {"r²SCAN+rVV10": [9.7, 11.4, 12.5, "at once"], "rev-vdW-DF2": ["at once", "at once", "at once"], "optB88-vdW": [8.4, 10.4, 11.6, 12.5], "HSE06-D3(BJ)": [9.5, 11.2, 12.4, 13.2], "ωB97M-V": [9.1, 10.9, 12.1, 12.9]}}, "log10_chance_that_a_colliding_molecule_reacts_before_it_leaves": {"r²SCAN+rVV10": [-7.0, -5.3, -4.6, -4.4], "rev-vdW-DF2": [-5.1, -4.9, -4.7], "optB88-vdW": [-7.7, -5.8, -4.7, -4.3], "HSE06-D3(BJ)": [-7.4, -4.9, -4.7], "ωB97M-V": [-7.9, -6.0, -5.1, -4.7]}, "log10_rate_per_site_per_second": {"r²SCAN+rVV10": [-2.2, -0.6, 0.1, 0.3], "rev-vdW-DF2": [-0.4, -0.2, 0.0], "optB88-vdW": [-3.0, -1.1, 0.0, 0.4], "HSE06-D3(BJ)": [-2.6, -0.9, -0.2, 0.0], "ωB97M-V": [-3.1, -1.3, -0.4, -0.1]}}]}, "notes_on_the_results": {"doubts": ["This is one patch of 1.5 nm² of one glass, whose sites differ from each other and from other patches'. It has a hollow about 5 Å deep. In r²SCAN+rVV10 its three water molecules gain 1.35, 1.05 and 0.44 eV in turn, so the last is too weakly bound to stay even in moist air, and the second would probably desorb in a hot, dry reactor.", "The layer is crowded, in that its weakest molecule gains 1.0 eV less than a lone one in r²SCAN+rVV10. Any one molecule's loss can relieve that, so a fast loss may only thin the layer."]}, "run_times": ["r²SCAN+rVV10 relaxation, with the learned potential PET-MAD choosing the steps, 6 runs (141 to 156 atoms): 60 to 217 s each on 16 vCPUs (AMD EPYC).", "r²SCAN+rVV10 single point, with a search for lower electronic states, 9 runs (141 to 156 atoms): 124 to 450 s each on 16 vCPUs (AMD EPYC, Intel Xeon).", "r²SCAN+rVV10 relaxation of a molecule in the DFT code, with the learned potential PET-MAD choosing the steps, 2 runs (3 to 15 atoms): 14 to 59 s each on 8 vCPUs (AMD EPYC, Intel Xeon).", "r²SCAN+rVV10 single point of a molecule in the DFT code, with a search for lower electronic states, 2 runs (3 to 15 atoms): 15 to 58 s each on 8 vCPUs (AMD EPYC, Intel Xeon).", "search for the step's paths with the learned potential PET-MAD and D3(BJ) (156 atoms): 5,480 s on 32 vCPUs (Intel Xeon).", "r²SCAN+rVV10 search for saddles and their ends in the DFT code, with the learned potential PET-MAD choosing the steps (156 atoms): 521 s on 16 vCPUs (AMD EPYC).", "anneals by molecular dynamics, and relaxations with a learned potential, and not DFT (141 atoms): 79 s on one shared H100.", "rev-vdW-DF2 single point of a molecule in the DFT code, with a search for lower electronic states, 2 runs (3 to 15 atoms): 9 to 42 s each on 8 vCPUs (AMD EPYC, Intel Xeon).", "optB88-vdW single point of a molecule in the DFT code, with a search for lower electronic states, 2 runs (3 to 15 atoms): 16 to 35 s each on 8 vCPUs (AMD EPYC).", "HSE06-D3(BJ) single point of a molecule in the DFT code, with a search for lower electronic states, 2 runs (3 to 15 atoms): 10 to 46 s each on 8 vCPUs (AMD EPYC).", "ωB97M-V single point of a molecule in the DFT code, with a search for lower electronic states, 2 runs (3 to 15 atoms): 44 to 93 s each on 8 vCPUs (AMD EPYC).", "rev-vdW-DF2 single point, with a search for lower electronic states (153 atoms): 610 s on 16 vCPUs (Intel Xeon).", "optB88-vdW single point, with a search for lower electronic states (153 atoms): 198 s on 16 vCPUs (Intel Xeon).", "HSE06-D3(BJ) single point, with a search for lower electronic states (153 atoms): 26 s on one H100.", "ωB97M-V single point, with a search for lower electronic states (153 atoms): 52 s on one H100.", "rev-vdW-DF2 single points on 4 structures in the DFT code, with a search for lower electronic states (156 atoms): 282 s on 16 vCPUs (AMD EPYC).", "optB88-vdW single points on 4 structures in the DFT code, with a search for lower electronic states (156 atoms): 388 s on 16 vCPUs (Intel Xeon).", "HSE06-D3(BJ) single points on 4 structures in the DFT code, with a search for lower electronic states (156 atoms): 2,082 s on 16 vCPUs (AMD EPYC).", "ωB97M-V single points on 4 structures in the DFT code, with a search for lower electronic states (156 atoms): 6,092 s on 16 vCPUs (AMD EPYC).", "r²SCAN+rVV10 force constants by finite differences in the DFT code, 8 runs (141 to 156 atoms): 173 to 3,860 s each on 16 vCPUs (AMD EPYC, Intel Xeon).", "r²SCAN+rVV10 force constants by finite differences in the DFT code, 2 runs (3 to 15 atoms): 57 to 949 s each on 8 vCPUs (AMD EPYC, Intel Xeon)."]}